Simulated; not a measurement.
{"formula": "Cs2CaEuSb2", "space_group": "P-4m2", "property": "orbital make-up of the electronic states", "method": {"name": "r²SCAN+rVV10, with Löwdin's projections of the states", "program": "our DFT code", "known_error": "In our tests on 61 crystals, our DFT code and VASP agreed within 0.05 eV on a centre and 1 point on a share nine times in ten, but another choice of orbitals often changes a share by 10 to 60% of itself, and typically moves a centre by 0.1 eV, or by 0.3 for an early metal's d and 0.7 for a metal's p."}, "notes": ["Our DFT code projects the states on free atoms' orbitals, made orthogonal by Löwdin's method, and our own script averages over energy, so counts and shares are approximate.", "A shell's centre is the mean energy of the middle 80% of its filled states, over all its element's atoms, and its marks are the means around their 10% and 90% points. Its count includes its share of the bonds, so a formally empty shell has one too.", "Energies are from the valence-band top, and states are counted down to −12 eV, or −17 for Cs 5p, Eu 5d, Sb 5s and Sb 5p. A shell may have gaps between its marks, so its centre is a mean and needn't be a level. Weight in a distant band can pull a mark far out, and the centre too.", "The shares of the highest filled and the lowest empty state are means over any states that are degenerate with them. Those within 0.3 eV can differ, since a flatter band nearby can outweigh that state.", "The empty d shell of Ca is projected on for the shares, and not for the counts.", "The empty d shell of Cs isn't projected on, so the other atoms' shares take in part of that weight.", "The d shells of Ca and Eu are wide enough to take in part of the neighbours' states, so their weight in the filled states can be too high.", "These states are calculated without spin–orbit coupling, which would split Cs 5p, Eu 4f and Sb 5p, and could mix or swap the make-up of the band edges.", "The remaining notes are on the crystal's structure and ground state.", "r²SCAN can make the volume of a compound of divalent Eu 5% too small.", "r²SCAN puts europium's filled 4f states too high, so the real gap may be much wider than r²SCAN's.", "With spin–orbit coupling a gap in r²SCAN+rVV10 is usually too narrow, so it needn't be nearer the real one than the gap without.", "r²SCAN+rVV10 can choose the wrong magnetic order, or give one to a crystal that really has none."], "caution": "Some of these results are doubtful; see the notes after them.", "values": {"filled_shells": {"Cs 5p": {"electrons_per_atom": 6.0, "centre_eV": -10.52, "lower_mark_eV": -10.7, "upper_mark_eV": -10.3}, "Eu 5d": {"electrons_per_atom": 1.5, "centre_eV": null, "lower_mark_eV": null, "upper_mark_eV": -1.6}, "Eu 4f": {"electrons_per_atom": 7.0, "centre_eV": -0.02, "lower_mark_eV": -0.1, "upper_mark_eV": 0.0}, "Sb 5s": {"electrons_per_atom": 1.6, "centre_eV": -8.75, "lower_mark_eV": -9.1, "upper_mark_eV": -8.7}, "Sb 5p": {"electrons_per_atom": 4.5, "centre_eV": -1.89, "lower_mark_eV": -2.7, "upper_mark_eV": -1.5}}, "shares_within_0.3_eV_of_the_valence_band_top_percent": {"Eu 4f": 98, "Sb 5p": 1, "the rest": 1}, "shares_within_0.3_eV_of_the_conduction_band_bottom_percent": {"Eu 5d": 32, "Ca 3d": 23, "Sb 5p": 2, "Sb 5s": 1, "Eu 4f": 1, "the rest": 41}, "shares_of_the_highest_filled_state_percent": {"Eu 4f": 97, "Sb 5p": 2}, "shares_of_the_lowest_empty_state_percent": {"Eu 5d": 16, "Ca 3d": 13, "Sb 5s": 3, "Eu 4f": 2, "the rest": 66}}, "structure": {"cell": {"a": 5.485, "c": 8.763}, "sites": [["Cs", "2g", 0, 0.5, 0.367], ["Ca", "1a", 0, 0, 0], ["Eu", "1b", 0.5, 0.5, 0], ["Sb", "2g", 0, 0.5, 0.8092]], "relaxed_in": "r²SCAN+rVV10", "starting_structure": "a calculated one from the Open Quantum Materials Database"}, "ground_state": {"method": "r²SCAN+rVV10", "program": "our DFT code", "energy_above_hull_meV_per_atom": 2, "magnetic_order": "antiferromagnetic"}, "notes_on_the_results": {"notes": ["Part of Eu 5d lies far down, among the s bands, which pull its lower mark down to −8.9 eV, and can pull its centre too, which comes out at −2.95 eV, so neither is given as a value.", "The highest energy at which Cs 5p holds most of the states is −10.33 eV, and the next band begins 1.15 eV above that.", "The rest of the states lies in shells that aren't named, such as most elements' outer s, or in no orbital, as between the atoms. At the conduction-band bottom it is so large that the named shells are a poor description. Most metals' empty p shells aren't projected on, so their neighbours' counts and shares take in part of that weight."]}, "run_times": {"this_property": ["Our DFT code, r²SCAN+rVV10 single point with density of states, 2 runs (12 atoms, 4×4×4 k-mesh, 7×7×7 k-mesh for the density of states, spin-polarised): 84 s to 2.0 min each on 16 vCPUs (Intel Xeon).", "Of these, the runs added for the analysis of the shells (methods run: r²SCAN+rVV10) used 22 vCPU-minutes.", "Of these, the runs added for the analysis of the band edges (methods run: r²SCAN+rVV10) used 32 vCPU-minutes.", "A calculation may also rest on runs that weren't added for it."]}}